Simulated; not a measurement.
{"formula": "CsCuF5", "space_group": "Immm", "property": "a calculation that gave no result", "of": {"calculation": "a fit to the energies of spin orders", "settings": {"transition": "Néel"}}, "method": {"name": "a fit to the energies of spin orders, for the crystal as relaxed in r²SCAN", "program": "The DFT code for the ground state"}, "notes": ["The remaining notes are on the crystal's structure and ground state.", "r²SCAN can choose the wrong magnetic order, or give one to a crystal that really has none."], "caution": "The crystal's structure or ground state is in some doubt; see the notes after the results.", "structure": {"cell": {"a": 3.919, "b": 6.86, "c": 8.436}, "sites": [["Cs", "2a", 0, 0, 0], ["Cu", "2c", 0.5, 0.5, 0], ["F", "2d", 0.5, 0, 0.5], ["F", "8l", 0, 0.1824, 0.3535]], "relaxed_in": "r²SCAN", "starting_structure": "a calculated one from the Alexandria database"}, "ground_state": {"method": "r²SCAN", "program": "dft", "energy_above_hull_meV_per_atom": 7, "magnetic_order": "antiferromagnetic"}, "notes_on_the_results": {"notes": ["The calculation in r²SCAN gave no ordering temperature. The couplings were to be fitted to the energies of collinear orders. 16 runs were made, in cells of up to 28 atoms, of which 13 are left out, for moments that changed their sizes or directions. The k-meshes have 48 to 100 points. That leaves too few to fix the couplings, so there are no values. Spins that turn over or change size with their order don't follow a Heisenberg model.", "The remaining notes are on the crystal's structure and ground state.", "The crystal lies 7 meV per atom above another structure of this formula, one from our own calculations in space group P-1.", "Without a U, the gap in r²SCAN of a compound with moments on an open d shell can be several times too narrow."]}, "run_times": {"this_calculation": ["r²SCAN single point, 25 runs (spin-polarised): from 4 s (14 atoms, 96 k-points) to 46 s (28 atoms, 56 k-points) on 16 vCPUs, summing to 7.0 min.", "r²SCAN single point, 4 runs (14 atoms, 90 k-points, spin-polarised): 8 to 26 s each on 4 vCPUs (AMD EPYC), summing to 66 s.", "Together these used 1.9 vCPU-hours."]}}